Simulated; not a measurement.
{"formula": "BaAgSb", "space_group": "P6_3/mmc", "property": "point defect", "of": {"defect": "K on Ba's site"}, "method": {"name": "r²SCAN+rVV10 supercell at one k-point, searched from several starting structures in PBEsol, corrected for its size, and set against HSE06's band edges", "program": "VASP 6.6.1, with our DFT code for the band edges and the permittivity, and pydefect 0.10.1 for the correction", "known_error": "Twenty-four acceptors' levels were 0.26 eV from measured ones on average, and mostly too deep; formation energies were 0.5 eV off for Schottky and Frenkel pairs, nearly all in halides, and a like calculation of neutral oxygen vacancies was 0.8 eV off."}, "notes": ["Charges from +1 to −1 were calculated, in a supercell of 48 atoms whose images lie 9.7 Å apart. There, at one mean-value k-point, away from Γ, VASP relaxed eight defect structures with PBEsol, and then, with r²SCAN+rVV10, the best at each charge that the defect held. A relaxation stops, often at its first step in the second functional, once it is predicted to gain under 4 meV more in the first or 8 meV in the second, and that gain is counted. One that runs out of steps may have up to 50 meV left. The size correction (after Kumagai and Oba) uses a static permittivity of 19 to 20 by axis.", "Only the nearest neighbours are listed, so longer bonds may be left out.", "The remaining notes are on the crystal's structure and ground state.", "With spin–orbit coupling a gap in r²SCAN+rVV10 is usually too narrow, so it needn't be nearer the real one than the gap without."], "caution": "Some of these results are doubtful; see the notes after them.", "values": {"host_band_gap_eV": 0.51, "stable_charges": [0, -1], "transition_levels": [{"charges": "0/-1", "above_valence_band_eV": 0.01, "below_conduction_band_eV": 0.5, "kind": "shallow acceptor"}], "formation_energy_with_fermi_level_at_valence_band_top_eV": {"0": -0.13, "-1": -0.12}, "formation_energy_with_fermi_level_in_mid_gap_eV": -0.37, "growth_for_these_energies": {"favours_the_defect": "most", "chemical_potentials_from_elements_at_0_K_eV": {"K": -0.91, "Ba": -2.55}, "in_equilibrium_with": ["elemental Ag", "solid KSb from the Materials Project"]}}, "structure": {"cell": {"a": 4.843, "c": 9.202}, "sites": [["Ba", "2a", 0, 0, 0], ["Ag", "2c", "1/3", "2/3", 0.25], ["Sb", "2d", "1/3", "2/3", 0.75]], "relaxed_in": "r²SCAN+rVV10", "starting_structure": "a calculated one from the Materials Project"}, "ground_state": {"method": "r²SCAN+rVV10", "program": "our DFT code", "energy_above_hull_meV_per_atom": 0, "magnetic_order": "none"}, "notes_on_the_results": {"notes": ["Its formation energy is below zero at every Fermi level, so either the crystal takes up this defect in bulk, or a competing phase that would limit it isn't listed.", "Aligned by the mean electrostatic potential, HSE06's valence-band top lies 0.17 eV below r²SCAN+rVV10's, and its conduction-band bottom 0.16 eV above r²SCAN+rVV10's, whose gap is 0.18 eV with the supercell's settings. These values leave out spin–orbit coupling, which narrows the ground state's gap by 0.16 eV. Unless it is said below, a deep level stays put while those edges move, so its depth changes by that edge's shift.", "The level (0/−1) is shallow: no deeper state of its hole was found by a search that began in PBEsol, and a hydrogen-like model with a calculated band mass of 0.16 free-electron masses binds it by under 0.01 eV.", "At a charge of −1, it has 6 Ag at 3.59 Å, 6 Sb at 3.61 to 3.68 Å and 5 Ba at 4.55 to 4.84 Å, where Ba had 6 Ag at 3.62 Å, 6 Sb at 3.62 Å and 5 Ba at 4.60 to 4.84 Å.", "With the Fermi level at the valence-band top, the formation energy is 0.88 eV at a charge of +1. By these runs that charge is never stable, and in a larger cell the defect may not keep it.", "The remaining notes are on the crystal's structure and ground state.", "In r²SCAN+rVV10, a gap as narrow as this crystal's is often half the real one, or less."]}, "run_times": {"this_property": ["Our DFT code, r²SCAN single point, 2 runs (6 atoms): 6 s (75 k-points) and 8 s (256 k-points) on 4 vCPUs (AMD EPYC).", "Our DFT code, r²SCAN single point with band energies, 4 runs (6 atoms): from 5 s (144 k-points, bands at 4 k-points) to 11 s (196 k-points, bands at 84 k-points) on 4 vCPUs (AMD EPYC), summing to 30 s.", "Our DFT code, HSE06 single point (6 atoms, 108 k-points): 20 s on 16 vCPUs (AMD EPYC).", "Our DFT code, r²SCAN DFPT Γ-point phonons, permittivity and Born charges with their ground state (6 atoms, 196 k-points, 726-point k-mesh for the density and further k-points of its own for the field's response): 65 s on 16 vCPUs (AMD EPYC).", "pydefect, finite-size charge corrections, 9 runs: 2 to 3 s each on 4 vCPUs (Intel Xeon), summing to 19 s.", "Its runs, timed or not, include those on the perfect crystal, and any on an element, but not those behind its hull of competing phases."]}}